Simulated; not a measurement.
{"step": "SiBr2* → SiBr* + Br*", "face": "ScSi(010)", "about": "Part of a network of reactions for the thermal atomic layer deposition of ScSi on itself. The slab was cut from the crystal at rev-vdW-DF2's lattice (a = 3.975, b = 9.870, c = 3.658 Å), and is 7.6 Å thick, with its lowest 50% of atoms held and Sc and Si outermost. In rev-vdW-DF2 it had the lowest surface energy of 26 endings of 9 low-index faces that aren't polar, each in its smallest cell, at chemical potentials midway between those of the film's equilibria with its two neighbouring solids. In rev-vdW-DF2's tests of this slab with Cl, CO and an adatom, a finer k-mesh than the energies' moved an energy of adsorption by up to 0.01 eV (0.6%), a wider cell (where the site was the same) by 0.007 eV (0.3%), and more held layers by 0.02 eV (1.1%), where the percentages are of those energies' mean size. Its low work function can bring the program's warning of density in the vacuum, but 7.5 Å more vacuum moved the energies of HN(CH₃)₂, CH₃ and Br by at most 0.001 eV (0.1% of their binding).", "method": "Plane-wave PAW DFT in our DFT code. rev-vdW-DF2 made the structures and vibrations, from starts that learned potentials proposed, and r²SCAN+rVV10, optB88-vdW and RPBE are single points on those structures. optB88-vdW is close kin to rev-vdW-DF2, so their agreement shows little, and RPBE has no dispersion, so it binds large fragments too weakly. A star marks what is adsorbed. Each fragment is alone in its cell on a clean face, where a film that grows is crowded and rough. Energies are electronic, with no zero-point energy unless they say so. The slab is Sc32Si32, with its lowest 32 atoms held, in a cell of 1.16 nm² by 25 Å, with a dipole correction. Its k-mesh is 2×2 shifted for structures and 3×3 for energies, which are extrapolated from a Gaussian smearing of 0.2 eV. Each energy had a search for lower electronic states. rev-vdW-DF2's also tested for a magnet, and the other methods have spin only where it found one. Wavenumbers are with the slab held still, so by the reduced mass the stretch of a bond to one of its atoms is too low, by up to about half where that atom is much the lighter. Reactants and products are each at their lowest found, and apart, from runs that aren't among those timed here. Free molecules and solids were relaxed in rev-vdW-DF2 too, in cells and meshes of their own, and each method has one cutoff for them and the slab. Atoms count as bonded within 1.22 times the sum of their covalent radii plus 0.1 Å, and hollows of different stacking aren't told apart.", "search": "The learned potential PET-MAD began 18 scans and 40 guesses with the bonds half made, and refined the lowest, which it also tried at 24 other places. Another learned potential climbed from 32 copies of the lowest tops. A second search began from a low pose of SiBr2* that DFT had relaxed. DFT tried 2 of the lowest paths, and a lower one may exist. Moves between sites and conformers are taken to be faster than the step. One calculator jumped between all these structures, which is the likely cause of any warning on its trajectory's energy.", "known_errors": ["Against 15 barriers of small molecules on Ru, Rh, Ir and NiAl, derived from measurements (three are those of functionals that match molecular beams, one of them RPBE), the mean absolute error was 0.41 eV (46% of the mean size) in rev-vdW-DF2, 0.50 (55%) in r²SCAN+rVV10, 0.35 (39%) in optB88-vdW and 0.16 (18%) in RPBE. On average rev-vdW-DF2 put the 7 from the gas 0.56 eV (77%) too low, the 5 splittings on the surface 0.29 eV (31%) too low and the 3 recombinations 0.28 eV (22%) too high. In rev-vdW-DF2, 29 differences between them of over 0.2 eV (0.87 on average) were 58% off, and 86% had the right sign. So rev-vdW-DF2 missed our pass mark (0.2 eV and 25%, with differences under 50% off and 85% right in sign). RPBE met it. Trends between faces are barely tested. No measured case had a halogen, a precursor or a large ligand, or was on Mo or a silicide.", "A random 162 steps were searched again on PET-MAD alone, about three times as hard and from another seed. In rev-vdW-DF2 its top was over 0.1 eV lower (about 14% of a typical barrier) in 24, and that much higher in 11. Only 10 of the lower ones were converged saddles that lead to the products, and those were at most 0.5 eV lower.", "As a test of the program alone, VASP made r²SCAN+rVV10 single points on the same structures for 1099 steps of smaller fragments without spin. Its barriers differed from our DFT code's by a mean 0.004 eV (0.6% of their mean size), and by at most 0.03."], "outcome": "In DFT a rough band between a minimum of the reactants and one of the products showed no saddle above both, so the top is the highest minimum on it.", "top_above_the_reactants_eV": {"rev-vdW-DF2": 0.0, "r²SCAN+rVV10": 0.0, "optB88-vdW": 0.0, "RPBE": 0.0, "range": "0.00 eV, of values near zero (0.00 eV without RPBE)"}, "top_above_the_free_molecule_eV": {"rev-vdW-DF2": -3.41, "r²SCAN+rVV10": -3.65, "optB88-vdW": -3.47, "RPBE": -2.55, "range": "1.10 eV, 34% of their mean size (0.24 eV without RPBE)", "signs": "agree"}, "reaction_energy_eV": {"rev-vdW-DF2": -1.28, "r²SCAN+rVV10": -1.47, "optB88-vdW": -1.33, "RPBE": -1.34, "range": "0.19 eV, 14% of their mean size (0.19 eV without RPBE)", "signs": "agree"}, "rates": {"about": "By transition-state theory, at kT/h over the highest in free energy of the top and the two sides, with no tunnelling, diffusion or count of equivalent paths. Where two fragments meet, a constant is per site, and is to be multiplied by both coverages. The adsorbate's atoms vibrate harmonically on a rigid slab, with imaginary modes and those under 50 cm⁻¹ raised to that, which understates the entropy of what is loosely bound.", "°C": [200, 300, 400], "forward": {"rev-vdW-DF2_zero_point_change_to_the_top_eV": 0.0, "rev-vdW-DF2_prefactor_over_the_top_at_300_°C_per_s": "1.2e+13", "log10_rate_constant_per_s": {"rev-vdW-DF2": [13.0, 13.1, 13.1], "r²SCAN+rVV10": [13.0, 13.1, 13.1], "optB88-vdW": [13.0, 13.1, 13.1], "RPBE": [13.0, 13.1, 13.1], "range": [0.0, 0.0, 0.0], "range_without_RPBE": [0.0, 0.0, 0.0]}}, "backward": {"rev-vdW-DF2_zero_point_change_to_the_top_eV": 0.0, "rev-vdW-DF2_prefactor_over_the_top_at_300_°C_per_s": "1.4e+13", "log10_rate_constant_per_s": {"rev-vdW-DF2": [-0.6, 1.9, 3.7], "r²SCAN+rVV10": [-2.6, 0.3, 2.2], "optB88-vdW": [-1.1, 1.5, 3.3], "RPBE": [-1.2, 1.4, 3.2], "range": [2.0, 1.6, 1.5], "range_without_RPBE": [2.0, 1.6, 1.5]}}, "from_the_gas": {"about": "Of an ideal gas that is trapped at every collision, and then either leaves or takes this step, on 15 sites a nm².", "collisions_per_site_and_s_at_10_Pa": [5900.0, 5400.0, 4900.0], "log10_chance_per_collision": {"rev-vdW-DF2": [0.0, 0.0, 0.0], "r²SCAN+rVV10": [0.0, 0.0, 0.0], "optB88-vdW": [0.0, 0.0, 0.0], "RPBE": [0.0, 0.0, 0.0], "range": [0.0, 0.0, 0.0], "range_without_RPBE": [0.0, 0.0, 0.0]}}}, "in_rev-vdW-DF2": {"apart": {"SiBr2*": "Br to 2 Sc (×2); Si to 4 Sc and 1 Si", "Br*": "Br to 2 Sc", "SiBr*": "Si to 2 Sc and 1 Si; Br to 2 Sc"}, "along_the_path": {"before": {"eV_against_the_top_on_the_structures_mesh": 0.0, "parting_Si2–Br3_Å": 2.74, "bonded": "Br to 2 Sc (×2); Si to 4 Sc and 1 Si"}, "top": {"eV_against_the_top_on_the_structures_mesh": 0.0, "parting_Si2–Br3_Å": 2.74, "bonded": "Br to 2 Sc (×2); Si to 4 Sc and 1 Si"}, "after": {"eV_against_the_top_on_the_structures_mesh": -1.26, "parting_Si2–Br3_Å": 5.42, "bonded": "Br to 2 Sc (×2); Si to 2 Sc and 1 Si"}}, "at_the_top": {"bonds_to_the_slab_Å": {"Br1–Sc(s)": [2.87, 2.91], "Si2–Si(s)": [2.38], "Si2–Sc(s)": [3.13, 3.14, 3.14, 3.15], "Br3–Sc(s)": [2.87, 2.91]}, "own_bonds_Å": {"Br1–Si2": 2.74, "Si2–Br3": 2.74}, "bader_charge_e": -1.47, "bader_charges_e": {"Br1": -0.68, "Si2": -0.11, "Br3": -0.68}, "work_function_eV": {"clean": 2.93, "with_it": 3.9}, "d_band_centre_of_the_bonded_atoms_when_clean_eV": 1.38, "largest_move_of_a_slab_atom_Å": 0.19, "wavenumbers_cm-1": "28 33 47 104 105 112 156 187 244", "structure_Å": "Br1 0.00 0.00 2.36; Si2 1.95 -1.85 1.83; Br3 3.89 -3.70 2.36; Sc(s) -0.71 -1.79 0.17; Sc(s) 1.66 0.80 0.17; Si(s) 1.95 -1.85 -0.55; Sc(s) 4.61 -1.92 0.17; Sc(s) 2.24 -4.51 0.17"}}, "notes": ["Another path has a saddle in rev-vdW-DF2, at +0.63 eV from this top.", "No barrier was sought between the gas and its adsorbed state."], "run_times": ["a search for a fragment's poses with the learned potential PET-MAD (67 atoms): 536 s on 16 vCPUs (Intel Xeon).", "a search for a step's saddles with the learned potential PET-MAD, 2 runs (67 atoms): 577 to 875 s each on 16 vCPUs (AMD EPYC, Intel Xeon).", "rev-vdW-DF2 search for a saddle and its ends in our DFT code, with the learned potential PET-MAD choosing the steps, 3 runs (67 atoms): 196 to 1,800 s each on 16 vCPUs (AMD EPYC, Intel Xeon).", "rev-vdW-DF2 relaxation of a slab in our DFT code (64 atoms): 66 s on 16 vCPUs (Intel Xeon).", "rev-vdW-DF2 single point on a slab in our DFT code, with a search for lower electronic states, 3 runs (64 to 67 atoms): 26 to 277 s each on 16 vCPUs (AMD EPYC, Intel Xeon).", "r²SCAN+rVV10 single point on a slab in our DFT code, with a search for lower electronic states, 2 runs (64 to 67 atoms): 99 to 123 s each on 16 vCPUs (AMD EPYC).", "optB88-vdW single point on a slab in our DFT code, with a search for lower electronic states, 2 runs (64 to 67 atoms): 34 to 110 s each on 16 vCPUs (AMD EPYC, Intel Xeon).", "RPBE single point on a slab in our DFT code, with a search for lower electronic states, 2 runs (64 to 67 atoms): 33 to 48 s each on 16 vCPUs (AMD EPYC, Intel Xeon).", "searches for saddles and their ends with a learned potential, and not DFT (67 atoms): 25 s on one shared H100.", "rev-vdW-DF2 force constants of an adsorbate by finite differences in our DFT code (67 atoms): 279 s on 16 vCPUs (Intel Xeon)."]}